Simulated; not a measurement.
{"material": "amorphous Si₅₆Ge₂₃Na₂₁ oxide", "family": "silicate glasses and oxynitrides", "design": {"base": "Si", "second": "Ge", "second_percent": 23, "third": "Na", "third_percent": 21, "fourth": null, "fourth_percent": 0, "nitrogen": 0}, "nominal_atomic_percent": {"Ge": 8.57, "Na": 7.82, "O": 62.76, "Si": 20.86}, "method": "One cell of this glass, which learned potentials quenched from the melt and DFT then relaxed. One cell's values scatter about the glass's. Springs kept the hot anions from pairing. So fast a quench leaves more disorder than a real glass has, and the composition may really crystallise or unmix. VASP then calculated the cells in r²SCAN+rVV10 at one k-point, without spin. A learned potential proposes how the ions follow a strain or a field, and directions in which it slides are pinned. That can leave one cell's modulus a fifth too high. The moduli are Voigt's averages, an upper bound. Neighbours are counted within 1.32 times the cation's usual distance to its three nearest anions, and their means are over the cations. The mean bond length averages each kind of bond's median. The formation energy is from the elements' crystals and molecules, with no correction. The electrons' responses are plain r²SCAN's. The spectrum is of independent electrons on a finer mesh, with the empty bands raised by HSE06's shift. Tauc's line is fitted where α is 30,000 to 200,000 per cm, and no gap is given where it ends well below the cells' lowest transitions. The index is at 633 nm, from ε∞ in a finite field, with that spectrum's dispersion.", "check_against_measurements": {"summary": "Against measurements on dense films and bulk glasses of oxides and oxynitrides, this method's mean error, and its root-mean-square error in a change, were: density 1% low and 5% (45 cases); Young's modulus 18% low and 21% (29 cases); index 1% high and 3% (34 cases); dielectric constant κ 3% low and 37% (76 cases); Tauc gap 13% low and 23% (31 cases, and 1 with no value). Over amorphous materials of all sorts, they were 1% high and 2% for 50 bond lengths, and 1% high and 13% for 53 coordination numbers. No formation energy or thermal conductivity was compared.", "properties": {"density": {"bar": "met", "least_change_taken_as_resolved": "12%"}, "Young's modulus": {"bar": "missed, with an error in a change of 21% (23% among films), against a bar of 11% and 64% for predicting no change", "least_change_taken_as_resolved": "26%"}, "refractive index": {"bar": "missed, with an error in a change of 4.1% among films, against a bar of 3.5% and 19% for predicting no change", "least_change_taken_as_resolved": "7%"}, "dielectric constant κ": {"bar": "missed, with an error in a change of 37% (45% among films), against a bar of 15% and 90% for predicting no change", "least_change_taken_as_resolved": "45%"}, "Tauc gap": {"bar": "missed, with an error in a change of 23%, against a bar of 9% and 39% for predicting no change", "least_change_taken_as_resolved": "26%"}, "mean bond length": {"bar": "missed, with an error in a change of 2.7% among films, against a bar of 2% and 22% for predicting no change", "least_change_taken_as_resolved": "4%"}, "mean coordination number": {"bar": "missed, with an error in a change of 13% (15% among films), against a bar of 10% and 69% for predicting no change", "least_change_taken_as_resolved": "17%"}}}, "atoms_in_the_cell": {"Ge": 8, "Na": 8, "O": 62, "Si": 21}, "density_g_per_cm3": 2.642, "youngs_modulus_gpa": 49.449, "mean_coordination": 4.135, "mean_bond_length_angstrom": 1.841, "formation_energy_ev_per_atom": -2.575, "static_dielectric_constant": 4.885, "refractive_index": 1.51, "tauc_gap_ev": 5.533, "bulk_modulus_gpa": 28.957, "shear_modulus_gpa": 20.343, "electronic_dielectric_constant": 2.248, "hse06_gap_between_levels_at_gamma_ev": 4.997, "failures": [], "structure_from_the_learned_potential": {"cubic_cell_side_angstrom": 11.442, "positions_angstrom": {"Ge": [[5.835, 3.585, 3.983], [3.271, 6.189, 9.663], [9.57, 1.451, 7.816], [9.097, 1.023, 10.816], [6.143, 7.275, 5.89], [5.313, 9.966, 6.883], [5.658, 10.907, 9.808], [1.415, 1.209, 7.215]], "Na": [[4.314, 7.047, 2.181], [1.143, 1.312, 2.983], [1.676, 0.702, 10.888], [3.635, 3.11, 9.417], [11.146, 9.811, 1.776], [10.106, 11.264, 5.376], [1.863, 4.571, 0.82], [6.543, 1.364, 6.193]], "O": [[9.947, 5.751, 8.847], [10.1, 2.277, 1.838], [5.71, 1.814, 4.001], [10.718, 1.693, 10.788], [0.091, 6.968, 4.329], [3.83, 7.354, 10.906], [1.359, 2.487, 5.951], [6.203, 7.945, 9.363], [8.862, 8.182, 9.502], [6.541, 8.766, 6.769], [1.198, 2.453, 0.989], [4.396, 4.388, 4.533], [9.199, 11.437, 0.822], [3.775, 4.805, 1.734], [1.352, 9.655, 7.973], [7.256, 5.706, 10.002], [1.969, 11.317, 6.121], [5.493, 1.129, 10.275], [6.255, 3.914, 2.354], [11.155, 0.762, 7.422], [1.745, 10.975, 1.721], [6.119, 10.742, 3.025], [7.189, 3.883, 5.038], [9.391, 5.24, 4.085], [2.412, 4.934, 6.108], [10.777, 4.178, 0.11], [5.892, 1.244, 1.384], [4.25, 10.043, 10.315], [7.349, 6.517, 4.863], [5.924, 5.888, 0.825], [2.312, 1.465, 8.619], [2.414, 7.311, 8.593], [11.343, 7.96, 9.139], [0.03, 4.546, 7.046], [8.899, 0.495, 9.18], [3.613, 10.138, 3.584], [9.671, 3.134, 8.377], [6.762, 6.279, 7.358], [8.643, 1.134, 6.443], [3.707, 9.363, 7.003], [2.749, 6.611, 4.135], [5.71, 11.15, 8.085], [8.028, 1.124, 2.967], [1.871, 9.09, 10.518], [10.997, 5.691, 2.14], [1.573, 8.618, 2.896], [5.35, 10.891, 5.412], [2.411, 4.845, 10.151], [1.646, 8.711, 5.517], [10.444, 11.438, 3.194], [10.401, 6.784, 11.232], [8.538, 5.412, 0.92], [3.549, 9.086, 1.238], [4.533, 6.561, 6.035], [7.113, 10.133, 10.408], [8.942, 4.957, 6.586], [4.796, 5.655, 8.959], [7.792, 2.161, 11.171], [0.436, 4.385, 4.394], [5.499, 8.401, 4.341], [7.528, 7.789, 0.212], [5.406, 3.418, 11.4]], "Si": [[6.248, 6.366, 8.858], [1.536, 7.716, 4.254], [2.196, 9.788, 6.6], [10.098, 7.128, 9.661], [10.148, 5.502, 0.758], [10.001, 4.581, 7.731], [1.4, 8.473, 9.061], [3.402, 8.892, 11.079], [10.93, 5.556, 3.764], [6.447, 0.874, 2.848], [8.198, 5.171, 5.188], [7.452, 8.549, 10.215], [11.134, 2.661, 0.611], [5.196, 4.474, 1.221], [1.051, 4.072, 5.894], [3.556, 5.621, 5.196], [5.162, 9.946, 4.07], [9.47, 0.821, 2.269], [6.208, 2.008, 0.005], [7.338, 6.164, 0.134], [2.594, 9.826, 2.354]]}}, "structure_relaxed_by_dft": {"cubic_cell_side_angstrom": 11.383, "positions_angstrom": {"Ge": [[5.776, 3.54, 3.941], [3.268, 6.146, 9.638], [9.508, 1.429, 7.765], [9.04, 1.001, 10.742], [6.142, 7.217, 5.847], [5.334, 9.895, 6.828], [5.583, 10.891, 9.759], [1.432, 1.174, 7.201]], "Na": [[4.38, 7.053, 2.273], [1.103, 1.33, 2.997], [1.759, 0.696, 10.9], [3.599, 3.066, 9.465], [11.076, 9.829, 1.687], [10.065, 11.216, 5.348], [1.831, 4.601, 0.886], [6.487, 1.375, 6.112]], "O": [[9.863, 5.739, 8.779], [10.023, 2.285, 1.795], [5.606, 1.773, 3.932], [10.679, 1.642, 10.717], [0.073, 6.881, 4.322], [3.855, 7.319, 10.862], [1.409, 2.456, 5.94], [6.162, 7.936, 9.303], [8.814, 8.19, 9.453], [6.585, 8.717, 6.7], [1.201, 2.467, 0.988], [4.347, 4.346, 4.511], [9.132, 11.366, 0.818], [3.755, 4.832, 1.773], [1.43, 9.648, 7.982], [7.238, 5.714, 9.978], [1.998, 11.25, 6.08], [5.41, 1.191, 10.172], [6.233, 3.891, 2.325], [11.103, 0.747, 7.373], [1.74, 10.94, 1.707], [6.051, 10.656, 2.938], [7.138, 3.799, 5.002], [9.347, 5.136, 4.012], [2.386, 4.931, 6.098], [10.699, 4.15, 0.043], [5.825, 1.236, 1.322], [4.173, 10.033, 10.295], [7.314, 6.428, 4.801], [5.902, 5.911, 0.861], [2.33, 1.422, 8.613], [2.42, 7.267, 8.555], [11.28, 7.938, 9.027], [0.029, 4.483, 7.028], [8.838, 0.445, 9.115], [3.564, 10.067, 3.62], [9.592, 3.104, 8.369], [6.755, 6.24, 7.324], [8.582, 1.141, 6.383], [3.732, 9.262, 6.908], [2.734, 6.593, 4.114], [5.676, 11.095, 8.033], [7.951, 1.125, 2.939], [1.832, 8.986, 10.522], [11.0, 5.619, 2.099], [1.506, 8.596, 2.908], [5.375, 10.831, 5.36], [2.386, 4.82, 10.156], [1.594, 8.636, 5.537], [10.395, 0.02, 3.175], [10.368, 6.768, 11.151], [8.514, 5.428, 0.952], [3.525, 9.019, 1.281], [4.528, 6.516, 6.012], [7.044, 10.134, 10.382], [8.906, 4.891, 6.523], [4.788, 5.605, 8.927], [7.743, 2.166, 11.079], [0.45, 4.302, 4.364], [5.486, 8.332, 4.297], [7.492, 7.805, 0.226], [5.366, 3.46, 11.326]], "Si": [[6.229, 6.344, 8.819], [1.498, 7.669, 4.251], [2.216, 9.724, 6.57], [10.04, 7.118, 9.582], [10.117, 5.475, 0.726], [9.935, 4.538, 7.7], [1.405, 8.428, 9.028], [3.379, 8.837, 11.061], [10.888, 5.469, 3.722], [6.374, 0.851, 2.787], [8.161, 5.079, 5.126], [7.402, 8.556, 10.164], [11.08, 2.647, 0.574], [5.164, 4.496, 1.221], [1.057, 4.027, 5.878], [3.533, 5.595, 5.176], [5.135, 9.879, 4.032], [9.402, 0.833, 2.256], [6.156, 2.041, 11.351], [7.314, 6.18, 0.166], [2.557, 9.781, 2.373]]}}, "run_times": ["melt and quench on the learned potential PET-MAD-S 1.6, 5 runs (99 to 102 atoms): 4,266 to 4,835 s each on 4 vCPUs (Intel Xeon).", "r²SCAN+rVV10 relaxation in VASP, 6 runs (99 to 102 atoms): 678 to 1,622 s each on 16 vCPUs (AMD EPYC, Intel Xeon).", "r²SCAN response to a field in VASP, 4 runs (99 to 102 atoms): 1,003 to 2,376 s each on 16 vCPUs (AMD EPYC, Intel Xeon).", "r²SCAN response to a field in VASP (again, by damped steps, as the Born charges had missed their sum rule), 2 runs (102 atoms): 2,449 to 3,097 s each on 16 vCPUs (AMD EPYC, Intel Xeon).", "r²SCAN+rVV10 force constants in VASP, 4 runs (99 to 102 atoms): 706 to 1,229 s each on 16 vCPUs (AMD EPYC).", "r²SCAN+rVV10 elastic constants in VASP, 6 runs (99 to 102 atoms): 1,488 to 2,322 s each on 16 vCPUs (AMD EPYC, Intel Xeon).", "HSE06 levels in VASP, 4 runs (99 to 102 atoms): 138 to 280 s each on 16 vCPUs (AMD EPYC, Intel Xeon).", "r²SCAN optical spectrum in VASP, 4 runs (99 to 102 atoms): 463 to 884 s each on 16 vCPUs (AMD EPYC, Intel Xeon).", "melt and quench on the learned potential PET-MAD-S 1.6 (with VASP's single points, to correct its pressure) (102 atoms): 7,940 s on 4 vCPUs (AMD EPYC)."]}